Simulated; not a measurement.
{"material": "amorphous SiO₂/largely crystalline HfO₂ with an oxide layer of 50% La and 50% Sc", "family": "dipole layers between amorphous silica and largely crystalline hafnia", "design": {"dopant": "La", "codopant": "Sc", "share": 50}, "added_cations_1e14_per_cm2": {"La": 3.63, "Sc": 3.63}, "method": "Learned potentials made this structure. NEP89 quenched the two films, and PET-MAD relaxed them, and then, with every mass set to 25 u, melted the middle of the stack at 5000 K, held it at 3200 K for 4.5 ps, cooled it to 1400 K in 9 ps and then to 100 K, and relaxed it. r²SCAN at 500 eV (PAW, Γ point, dipole correction) then relaxed it for up to 12 steps, towards 0.12 eV/Å. Atoms tagged 0 stayed where the potentials put them, and those tagged 2 moved as one body. The undoped stacks' and crystalline oxides' values were calculated beforehand in the DFT code, with the same PAW files. A threshold shift is the vacuum step of a blank, which is the same stack with a layer of HfO₂, less this stack's.", "check_against_measurements": "This method missed its check: for six elements, differences between mean shifts were 0.32 V off, where 0.25 was allowed and predicting no change gives 0.44. That supports a large change's direction, and not its size. The other quantities are unchecked. Measured with Sc alone, in other stacks: −0.05 V for a whole film of its oxide, with fixed charge taken out (Adachi et al., ECS Transactions 11(4), 157, 2007).", "limits": "There is no silicon channel, gate metal or fixed charge, and the layer was put at the interface by hand. The potentials have no explicit long-range electrostatics. PET-MAD's energies favour large dipoles more than r²SCAN's do, so it probably exaggerates differences between layers. The slab's free faces can set its gap. The melt's height is fixed by an assumed volume for each oxide, which the added thickness mostly repeats.", "note": "This is one small glass. Its step scatters from glass to glass by 0.6 to 1.2 V, depending on the layer, so only the mean of many is a prediction. A state's shares are as the DFT code divides it among the atoms, and another division would give other shares.", "zero_of_the_shifts": "The blank only adds HfO₂ to HfO₂, which should shift nothing, yet its vacuum step lies 0.26 ± 0.05 V from that of the stack with no layer, for an unknown cause. So the zero of these shifts is unsure by about that much, and those from the blank were mostly more negative than the measured ones.", "threshold_shift_of_all_cells_V": {"mean": -0.437, "standard_error": 0.065, "cells": 128, "mean_from_the_stack_with_no_layer": -0.172}, "r2SCAN": {"vacuum_step_hafnia_less_silica_eV": -1.489, "slab_gap_eV": 4.361, "highest_filled_state_shares": {"O": 0.95, "Si": 0.03, "Hf": 0.0, "Sc": 0.01, "La": 0.01}, "lowest_empty_state_shares": {"O": 0.41, "Si": 0.0, "Hf": 0.29, "Sc": 0.02, "La": 0.28}, "threshold_shift_V": -0.081, "largest_force_left_eV_per_angstrom": 0.105, "dopants": {"La": {"effective_coordination_number": 4.45, "oxygen_bond_angstrom": 2.376, "share_of_its_oxygens_on_Si": 0.37, "share_of_its_oxygens_on_Hf": 0.68}, "Sc": {"effective_coordination_number": 4.94, "oxygen_bond_angstrom": 2.097, "share_of_its_oxygens_on_Si": 0.56, "share_of_its_oxygens_on_Hf": 0.44}}, "Si_O_Si_bridges": 41, "oxygens_on_one_Si": 14, "O_O_bonds": 0}, "structure_from_the_learned_potentials": {"cell_angstrom": [10.5, 10.5, 29.0], "elements": "O Si Si O O Si Si O O Si O O O O O O Si Si O O O O O Si O O O O O Si O O Si Si Si O O O O O Si O Si O O Si O Si O O O O O O Si Si Si O Si O Si O O O O O Si Si Si O O O O O O O Hf O O Hf Hf O Hf O Hf O O Hf O O O Hf O O Hf O Hf O O Hf O O O O Hf O O O Hf Hf O O O Hf O Hf O Hf O O O Hf O Hf O Hf O O O Hf O O Hf O O Hf O Hf O O O Hf O O O Sc O La O La Sc Sc O O O O La O O O Sc O La O", "tags": "01110110100100100000110011110000010110001101001101000110001101001101100012212112121121211212222111121122221221122221211121122112121112212211212211111111111111111111", "positions_angstrom": [[3.617, 1.126, 7.349], [1.662, 4.986, 11.363], [8.848, 1.431, 11.964], [9.001, 1.294, 10.376], [2.63, 7.328, 5.522], [9.513, 4.41, 12.327], [1.934, 10.443, 9.93], [6.095, 4.151, 5.759], [0.764, 8.869, 13.637], [1.507, 3.139, 6.145], [9.418, 0.23, 5.976], [2.158, 8.8, 9.805], [2.141, 4.634, 5.906], [0.182, 6.115, 5.968], [6.074, 2.878, 10.169], [10.441, 2.784, 5.813], [6.279, 2.517, 5.95], [1.749, 6.162, 6.298], [7.219, 9.412, 6.828], [8.988, 1.961, 7.899], [1.639, 0.088, 11.537], [9.47, 7.378, 11.075], [2.459, 2.173, 5.248], [8.832, 9.543, 6.929], [3.14, 3.715, 13.515], [4.788, 8.658, 11.119], [8.557, 5.111, 13.431], [1.138, 4.481, 17.892], [9.32, 8.074, 6.533], [2.61, 7.685, 8.618], [4.846, 8.746, 6.289], [6.202, 2.205, 7.548], [6.778, 5.261, 6.75], [0.768, 10.31, 12.928], [9.443, 6.507, 6.904], [0.73, 0.673, 9.141], [7.254, 1.509, 12.246], [1.699, 2.822, 7.74], [9.465, 6.393, 8.536], [7.808, 2.2, 5.498], [0.195, 4.826, 16.532], [5.838, 6.554, 11.031], [3.26, 8.761, 6.066], [9.114, 4.806, 10.78], [5.09, 1.649, 5.233], [9.194, 1.832, 6.274], [3.016, 1.217, 9.715], [5.723, 7.824, 12.212], [9.324, 9.931, 8.427], [0.932, 5.816, 10.163], [3.969, 6.852, 8.932], [2.619, 8.9, 7.543], [6.53, 4.688, 8.25], [9.526, 2.792, 12.521], [6.0, 2.479, 11.771], [3.077, 2.262, 8.376], [6.088, 8.315, 7.195], [6.265, 6.781, 6.705], [9.835, 6.148, 10.103], [3.033, 5.738, 11.698], [3.602, 1.123, 5.718], [4.629, 1.732, 12.151], [8.343, 5.433, 6.405], [1.749, 6.509, 7.906], [7.096, 2.768, 15.937], [4.933, 7.122, 13.438], [5.746, 3.326, 8.627], [9.64, 0.901, 8.974], [5.1, 7.551, 9.918], [5.972, 8.356, 8.828], [3.092, 10.142, 5.215], [4.138, 3.494, 8.476], [9.203, 4.32, 16.971], [0.22, 8.018, 21.761], [0.268, 9.769, 23.716], [7.305, 6.156, 15.613], [1.634, 9.767, 22.241], [3.989, 4.806, 18.496], [9.62, 1.38, 17.483], [6.883, 2.76, 22.26], [0.154, 1.125, 19.541], [5.472, 1.015, 21.771], [8.089, 2.837, 17.975], [1.906, 3.42, 11.028], [9.475, 4.512, 23.352], [9.538, 9.977, 19.336], [8.327, 9.765, 23.781], [0.14, 4.671, 19.72], [1.494, 2.933, 20.102], [7.994, 4.51, 21.973], [6.352, 7.314, 17.813], [6.883, 6.262, 22.259], [3.07, 9.765, 23.775], [8.329, 6.265, 23.781], [1.634, 2.766, 22.238], [7.03, 1.088, 18.053], [5.693, 7.968, 19.584], [1.229, 6.328, 20.17], [9.327, 6.086, 19.263], [6.886, 9.762, 22.255], [9.477, 2.907, 19.511], [8.893, 8.073, 17.949], [5.513, 2.761, 23.732], [5.467, 4.51, 21.773], [1.633, 6.267, 22.241], [2.749, 8.018, 21.957], [6.535, 9.719, 20.115], [7.997, 8.012, 21.968], [9.473, 8.014, 23.351], [8.102, 6.258, 17.461], [0.923, 3.897, 15.435], [5.469, 8.006, 21.772], [8.328, 2.76, 23.785], [9.475, 1.014, 23.35], [5.514, 6.259, 23.732], [2.706, 9.641, 18.381], [0.217, 4.516, 21.76], [5.694, 1.029, 19.622], [10.2, 9.646, 16.053], [6.392, 6.199, 20.215], [0.27, 2.767, 23.717], [2.967, 4.394, 15.328], [4.335, 2.581, 19.679], [4.216, 4.515, 23.353], [5.512, 9.763, 23.722], [5.567, 4.413, 19.621], [1.207, 8.181, 18.01], [2.751, 1.015, 21.955], [4.485, 0.272, 18.213], [4.216, 8.014, 23.353], [6.981, 4.572, 18.174], [6.822, 2.753, 20.045], [2.841, 3.155, 18.505], [2.747, 4.519, 21.957], [0.269, 6.265, 23.718], [8.67, 9.959, 17.29], [0.222, 1.02, 21.759], [4.217, 1.014, 23.352], [2.578, 9.612, 16.33], [3.247, 2.767, 16.537], [8.0, 1.013, 21.965], [10.435, 7.977, 19.494], [3.07, 2.766, 23.768], [3.07, 6.268, 23.772], [1.756, 1.152, 18.248], [1.21, 8.074, 15.966], [3.891, 8.17, 18.986], [1.028, 1.177, 15.974], [10.374, 6.383, 16.197], [5.042, 7.128, 15.839], [7.008, 4.371, 14.675], [4.533, 5.177, 12.772], [7.075, 8.446, 12.744], [9.658, 0.178, 12.664], [0.509, 5.047, 12.582], [7.075, 9.813, 16.062], [9.114, 7.619, 13.224], [1.504, 1.046, 13.716], [6.116, 3.839, 12.701], [1.489, 9.806, 20.091], [2.704, 2.103, 12.22], [4.973, 4.926, 14.977], [5.669, 0.96, 16.075], [2.724, 6.398, 15.681]]}, "structure_after_r2SCAN": {"cell_angstrom": [10.5, 10.5, 29.0], "elements": "O Si Si O O Si Si O O Si O O O O O O Si Si O O O O O Si O O O O O Si O O Si Si Si O O O O O Si O Si O O Si O Si O O O O O O Si Si Si O Si O Si O O O O O Si Si Si O O O O O O O Hf O O Hf Hf O Hf O Hf O O Hf O O O Hf O O Hf O Hf O O Hf O O O O Hf O O O Hf Hf O O O Hf O Hf O Hf O O O Hf O Hf O Hf O O O Hf O O Hf O O Hf O Hf O O O Hf O O O Sc O La O La Sc Sc O O O O La O O O Sc O La O", "tags": "01110110100100100000110011110000010110001101001101000110001101001101100012212112121121211212222111121122221221122221211121122112121112212211212211111111111111111111", "positions_angstrom": [[3.617, 1.126, 7.349], [1.724, 5.07, 11.255], [8.899, 1.524, 11.949], [9.118, 1.342, 10.376], [2.63, 7.328, 5.522], [9.599, 4.483, 12.294], [1.94, 10.441, 9.883], [6.095, 4.151, 5.759], [0.795, 8.977, 13.587], [1.507, 3.139, 6.145], [9.418, 0.23, 5.976], [2.166, 8.798, 9.802], [2.141, 4.634, 5.906], [0.182, 6.115, 5.968], [6.082, 2.906, 10.164], [10.441, 2.784, 5.813], [6.279, 2.517, 5.95], [1.749, 6.162, 6.298], [7.219, 9.412, 6.828], [8.988, 1.961, 7.899], [1.582, 0.114, 11.461], [9.42, 7.377, 11.108], [2.459, 2.173, 5.248], [8.832, 9.543, 6.929], [3.155, 3.872, 13.306], [4.75, 8.777, 11.017], [8.649, 5.23, 13.373], [1.026, 4.997, 17.592], [9.32, 8.074, 6.533], [2.61, 7.685, 8.618], [4.846, 8.746, 6.289], [6.202, 2.205, 7.548], [6.778, 5.261, 6.75], [0.784, 10.42, 12.881], [9.443, 6.507, 6.904], [0.773, 0.653, 9.028], [7.311, 1.624, 12.221], [1.699, 2.822, 7.74], [9.465, 6.393, 8.536], [7.808, 2.2, 5.498], [0.082, 5.304, 16.231], [5.827, 6.665, 11.054], [3.26, 8.761, 6.066], [9.177, 4.805, 10.747], [5.09, 1.649, 5.233], [9.194, 1.832, 6.274], [3.032, 1.221, 9.722], [5.712, 8.043, 12.142], [9.324, 9.931, 8.427], [0.937, 5.942, 10.136], [3.969, 6.852, 8.932], [2.619, 8.9, 7.543], [6.53, 4.688, 8.25], [9.594, 2.868, 12.535], [6.042, 2.574, 11.771], [3.077, 2.262, 8.376], [6.088, 8.315, 7.195], [6.265, 6.781, 6.705], [9.827, 6.193, 10.103], [3.065, 5.891, 11.567], [3.602, 1.123, 5.718], [4.69, 1.817, 12.2], [8.343, 5.433, 6.405], [1.749, 6.509, 7.906], [7.04, 3.168, 15.742], [4.872, 7.376, 13.335], [5.746, 3.326, 8.627], [9.675, 0.904, 8.952], [5.072, 7.595, 9.901], [5.972, 8.356, 8.828], [3.092, 10.142, 5.215], [4.138, 3.494, 8.476], [9.094, 4.823, 16.716], [0.082, 8.546, 21.456], [0.131, 10.297, 23.41], [7.261, 6.622, 15.296], [1.497, 10.295, 21.935], [3.885, 5.311, 18.141], [9.505, 1.909, 17.231], [6.746, 3.288, 21.954], [0.041, 1.625, 19.242], [5.334, 1.543, 21.465], [7.958, 3.328, 17.737], [2.012, 3.529, 10.844], [9.337, 5.04, 23.046], [9.419, 10.479, 19.046], [8.189, 10.293, 23.476], [0.009, 5.184, 19.416], [1.387, 3.452, 19.795], [7.857, 5.038, 21.667], [6.275, 7.832, 17.534], [6.746, 6.79, 21.954], [2.932, 10.293, 23.47], [8.191, 6.793, 23.476], [1.496, 3.294, 21.933], [6.938, 1.556, 17.805], [5.585, 8.495, 19.292], [1.103, 6.837, 19.868], [9.199, 6.599, 18.971], [6.749, 10.29, 21.949], [9.368, 3.415, 19.256], [8.827, 8.576, 17.601], [5.376, 3.289, 23.426], [5.33, 5.038, 21.467], [1.495, 6.795, 21.935], [2.612, 8.546, 21.651], [6.422, 10.238, 19.827], [7.86, 8.54, 21.662], [9.336, 8.542, 23.045], [8.008, 6.772, 17.164], [0.787, 4.307, 15.174], [5.331, 8.534, 21.467], [8.19, 3.288, 23.479], [9.338, 1.542, 23.044], [5.376, 6.787, 23.426], [2.602, 10.109, 18.073], [0.08, 5.044, 21.454], [5.587, 1.539, 19.326], [10.166, 10.211, 15.794], [6.267, 6.72, 19.909], [0.133, 3.295, 23.411], [2.868, 4.738, 15.024], [4.233, 3.106, 19.361], [4.079, 5.043, 23.048], [5.375, 10.291, 23.417], [5.447, 4.942, 19.301], [1.097, 8.673, 17.726], [2.614, 1.543, 21.649], [4.371, 0.764, 17.946], [4.079, 8.542, 23.048], [6.844, 5.089, 17.847], [6.704, 3.288, 19.732], [2.729, 3.658, 18.218], [2.61, 5.047, 21.652], [0.132, 6.793, 23.412], [8.603, 10.475, 16.993], [0.085, 1.548, 21.454], [4.08, 1.542, 23.046], [2.628, 9.942, 16.053], [3.105, 3.175, 16.273], [7.862, 1.541, 21.659], [10.322, 8.487, 19.193], [2.933, 3.294, 23.462], [2.933, 6.796, 23.467], [1.645, 1.626, 17.949], [1.19, 8.512, 15.667], [3.788, 8.644, 18.688], [0.876, 1.756, 15.705], [10.264, 6.847, 15.819], [4.84, 7.453, 15.694], [6.979, 4.725, 14.529], [4.599, 5.393, 12.599], [7.066, 8.672, 12.627], [9.675, 0.281, 12.689], [0.617, 5.057, 12.505], [7.002, 10.29, 15.795], [9.031, 7.724, 13.262], [1.579, 1.164, 13.59], [6.142, 3.977, 12.635], [1.368, 10.312, 19.796], [2.758, 2.203, 12.074], [4.888, 5.22, 14.793], [5.53, 1.368, 15.799], [2.605, 6.732, 15.422]]}, "run_times": ["melt and quench of 2 cells with the learned potential PET-MAD, 64 runs (164 atoms): 2,180 to 5,998 s each on 4 vCPUs (AMD EPYC, Intel Xeon).", "r²SCAN relaxation, 128 runs (164 atoms): 141 to 934 s each on 16 vCPUs (AMD EPYC, Intel Xeon).", "HSE06 single point, 4 runs (164 atoms): 595 to 769 s each on 16 vCPUs (AMD EPYC, Intel Xeon)."]}